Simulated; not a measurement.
{"formula": "EuGaAl3", "space_group": "I4mm", "property": "optical response and colour of a metal", "method": {"name": "r²SCAN", "program": "dft", "known_error": "In our tests on 21 metals, its reflectance near 633 nm missed the measured one by 4 percentage points in the median, but by 19 to 28 in copper, TiN and AuAl₂, and in an earlier test by 38 in VN."}, "notes": ["The spectrum is that of independent particles, without local fields or spin–orbit coupling. The free electrons' damping isn't calculated, but taken as 0.1 eV. The transitions between bands are smeared by 0.1 eV, and their lifetimes, which would smooth peaks and dips, are left out.", "A reflectance is a flat surface's at normal incidence, and the colour is that of its mirror reflection in daylight. They and ε are means over polarisations. The film is free-standing and has that mean ε, and the sunlight is AM1.5G. The sphere is far smaller than the wavelength, and a value for a range is a mean over photon energy. The dip is the lowest clear local minimum from 390 to 750 nm, and its place is only rough.", "These are the figures of the magnetic order that is given, and can change much with that order. The plasma energy and colour can be far off if the moments are false. r²SCAN misplaces the f levels of Eu, so the transitions from or to them are unreliable.", "The lowest plasmon is taken as the first energy at which ε₁ rises through zero with an ε₂ under 2, or under 5 if that zero is sharp. The strongest peak of energy loss can lie far higher. Over 8 eV ε₁ often grazes zero, so the plasmon can be many eV wide, and another zero could have counted. Its energy hasn't been tested against measurement.", "The remaining notes are on the crystal's structure and ground state.", "r²SCAN puts Eu's filled 4f levels too high, which narrows the gap of a compound of divalent Eu or closes it, and its volume can be 5% too small.", "r²SCAN can choose the wrong magnetic order in a metal."], "values": {"unscreened_plasma_energy_of_free_electrons_eV": 3.66, "least_unscreened_plasma_energy_over_polarisations_eV": 2.86, "polarisation_of_plasmon_and_onset": "across c", "lowest_plasmon_eV": 13.61, "interband_onset_eV": null, "reflectance_percent": {"450 nm": 58, "550 nm": 57, "633 nm": 53, "650 nm": 53}, "permittivity_at_633_nm": {"ε1": 7.1, "ε2": 24}, "dip_in_reflectance": {"wavelength_nm": 650, "reflectance_percent": 53}, "interband_ε2": {"0.5 eV": 58, "0.75 eV": 35, "1 eV": 32, "1.25 eV": 27, "1.5 eV": 25, "2 eV": 25, "3 eV": 24, "5 eV": 5.3}, "colour_CIELAB": {"L*": 80, "a*": -1, "b*": -2, "C*": 2}, "sunlight_absorbed_by_an_opaque_piece_percent": 41, "daylight_through_a_10_nm_film_percent": 16, "width_of_hyperbolic_range_eV": 0.0, "absorption_of_a_small_sphere_in_water_um2_per_um3": {"400 to 700 nm": 10, "700 to 1350 nm": 4.9}, "mean_interband_ε2_from_800_to_2500_nm": 33}, "structure": {"cell": {"a": 4.304, "c": 11.018}, "sites": [["Eu", "2a", 0, 0, 0], ["Ga", "2a", 0, 0, 0.3884], ["Al", "2a", 0, 0, 0.6151], ["Al", "4b", 0, 0.5, 0.2539]], "relaxed_in": "r²SCAN", "starting_structure": "a guess, made by putting other elements into another crystal's structure, and relaxing or resizing it with learned potentials"}, "ground_state": {"method": "r²SCAN", "program": "dft", "energy_above_hull_meV_per_atom": 0, "magnetic_order": "ferromagnetic"}, "notes_on_the_results": {"notes": ["The free electrons' plasma energy is 3.66 eV (4.0 across c and 2.9 along c). The plasmon is given for light polarised across c, where the crystal conducts best. That polarisation's ε₁ first rises through zero at 1.47 eV, but with an ε₂ of 26 that is too damped to count as a plasmon. The lowest zero that is sharp, or has little loss, is the plasmon at 13.61 eV.", "For light polarised across c, the ε₂ of the transitions between bands is already over 1 at 0.3 eV, the lowest energy that is looked at, so no onset is given. A clear window, in which it stays under 1 just above the plasmon, is looked for only where the plasmon lies under 5 eV.", "At 633 nm, depending on the polarisation, it reflects 53% across c and 55% along c, a contrast of 2 points.", "The absorption of a small sphere of it in water has no strong, clear peak between 0.5 and 5 eV, but rises to 70 μm² per μm³ by 5 eV. The sphere's plasmon needs ε₁ near −3.5 and a small ε₂.", "From 0.59 eV to 1.47 eV, ε₁ is negative for one polarisation and positive for another. But to count as hyperbolic it has to be larger in size than ε₂ in both, and no such range is 0.05 eV wide. Within that stretch it comes nearest at 0.89 eV, where ε is −11 + 36i across c and 8.3 + 29i along c."]}, "run_times": {"this_property": ["r²SCAN single point with independent-particle optics (5 atoms, 1,024 k-points, 66 bands, k·p interpolation between the k-points, spin-polarised): 3.1 min on 4 vCPUs (Intel Xeon)."]}}